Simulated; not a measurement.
{"series": "on bare Cu(111): a precursor of Si dissociates at its bond to Cl", "what_changes": "the rest of the precursor", "about": "These values are gathered from the members' own records, and the series may have further members that aren't given here. A pair of members is compared in the methods that have both. The methods disagree on it if two put it in opposite orders, each by more than any stated margin, and it's otherwise too close to tell if one is within that margin. Signs are counted likewise. A percentage is null where the mean size is within the margin. Agreement between methods doesn't show that they're right.", "quantities": [{"quantity": "the barrier from the lowest earlier minimum on the surface to the saddle, in eV", "methods_and_checks": ["Plane-wave PAW DFT on slabs in the DFT code, with no zero-point terms. A learned potential proposed the structures, r²SCAN+rVV10 converged them, and any other method is a single point on those. This sort of step missed our check against measurements. Against 10 barriers from the gas to the dissociation of H₂, CH₄ and NH₃ on elemental metals, derived from experiments, r²SCAN+rVV10 was off by 0.34 eV on average (55% of their mean size), and too low in 9. Of 24 differences over 0.3 eV between those cases, r²SCAN+rVV10 had the right sign in 24, and was off by 0.26 eV (35%) on average. Most of the references are for a rigid face, where ours relaxes. That of H₂ on Ru is on the way in from the gas, where ours is a later saddle. No precursor was checked. RPBE has no dispersion term, so can put a state that dispersion binds, as it does a large adsorbed molecule, far too high. The methods' agreement is therefore also counted without it."], "members": [{"member": "SiCl₄", "r²SCAN+rVV10": 0.78, "rev-vdW-DF2": 0.82, "RPBE": 1.37}, {"member": "SiH₂Cl₂", "r²SCAN+rVV10": 0.45, "rev-vdW-DF2": 0.45, "RPBE": 0.54}], "agreement": {"margin": 0.03, "all methods but RPBE": {"on_each_member's_sign": {"agree": 2, "disagree": 0}, "on_each_pair's_order": {"agree": 1, "disagree": 0}}, "all methods": {"on_each_member's_sign": {"agree": 2, "disagree": 0}, "on_each_pair's_order": {"agree": 1, "disagree": 0}}, "rev-vdW-DF2 against r²SCAN+rVV10": {"on_each_member's_sign": {"agree": 2, "disagree": 0}, "on_each_pair's_order": {"agree": 1, "disagree": 0}, "mean_difference": 0.02, "mean_absolute_difference_as_percent_of_the_mean_size": 3.3, "mean_absolute_difference_in_changes_between_members_as_percent_of_their_mean_size": 12.1}, "RPBE against r²SCAN+rVV10": {"on_each_member's_sign": {"agree": 2, "disagree": 0}, "on_each_pair's_order": {"agree": 1, "disagree": 0}, "mean_difference": 0.34, "mean_absolute_difference_as_percent_of_the_mean_size": 55.3, "mean_absolute_difference_in_changes_between_members_as_percent_of_their_mean_size": 151.5}}}, {"quantity": "the largest rise on the whole way from the reactants to the products, any desorption included, in eV", "methods_and_checks": ["Plane-wave PAW DFT on slabs in the DFT code, with no zero-point terms. A learned potential proposed the structures, r²SCAN+rVV10 converged them, and any other method is a single point on those. This sort of step missed our check against measurements. Against 10 barriers from the gas to the dissociation of H₂, CH₄ and NH₃ on elemental metals, derived from experiments, r²SCAN+rVV10 was off by 0.34 eV on average (55% of their mean size), and too low in 9. Of 24 differences over 0.3 eV between those cases, r²SCAN+rVV10 had the right sign in 24, and was off by 0.26 eV (35%) on average. Most of the references are for a rigid face, where ours relaxes. That of H₂ on Ru is on the way in from the gas, where ours is a later saddle. No precursor was checked. RPBE has no dispersion term, so can put a state that dispersion binds, as it does a large adsorbed molecule, far too high. The methods' agreement is therefore also counted without it."], "members": [{"member": "SiCl₄", "r²SCAN+rVV10": 0.78, "rev-vdW-DF2": 0.82, "RPBE": 1.72}, {"member": "SiH₂Cl₂", "r²SCAN+rVV10": 0.45, "rev-vdW-DF2": 0.45, "RPBE": 1.12}], "agreement": {"margin": 0.03, "all methods but RPBE": {"on_each_member's_sign": {"agree": 2, "disagree": 0}, "on_each_pair's_order": {"agree": 1, "disagree": 0}}, "all methods": {"on_each_member's_sign": {"agree": 2, "disagree": 0}, "on_each_pair's_order": {"agree": 1, "disagree": 0}}, "rev-vdW-DF2 against r²SCAN+rVV10": {"on_each_member's_sign": {"agree": 2, "disagree": 0}, "on_each_pair's_order": {"agree": 1, "disagree": 0}, "mean_difference": 0.02, "mean_absolute_difference_as_percent_of_the_mean_size": 3.3, "mean_absolute_difference_in_changes_between_members_as_percent_of_their_mean_size": 12.1}, "RPBE against r²SCAN+rVV10": {"on_each_member's_sign": {"agree": 2, "disagree": 0}, "on_each_pair's_order": {"agree": 1, "disagree": 0}, "mean_difference": 0.805, "mean_absolute_difference_as_percent_of_the_mean_size": 130.9, "mean_absolute_difference_in_changes_between_members_as_percent_of_their_mean_size": 81.8}}}, {"quantity": "the saddle's energy from the gas, in eV", "methods_and_checks": ["Plane-wave PAW DFT on slabs in the DFT code, with no zero-point terms. A learned potential proposed the structures, r²SCAN+rVV10 converged them, and any other method is a single point on those. This sort of step missed our check against measurements. Against 10 barriers from the gas to the dissociation of H₂, CH₄ and NH₃ on elemental metals, derived from experiments, r²SCAN+rVV10 was off by 0.34 eV on average (55% of their mean size), and too low in 9. Of 24 differences over 0.3 eV between those cases, r²SCAN+rVV10 had the right sign in 24, and was off by 0.26 eV (35%) on average. Most of the references are for a rigid face, where ours relaxes. That of H₂ on Ru is on the way in from the gas, where ours is a later saddle. No precursor was checked. RPBE has no dispersion term, so can put a state that dispersion binds, as it does a large adsorbed molecule, far too high. The methods' agreement is therefore also counted without it."], "members": [{"member": "SiCl₄", "r²SCAN+rVV10": 0.29, "rev-vdW-DF2": 0.47, "RPBE": 1.72}, {"member": "SiH₂Cl₂", "r²SCAN+rVV10": -0.34, "rev-vdW-DF2": 0.08, "RPBE": 1.12}], "agreement": {"margin": 0.03, "all methods but RPBE": {"on_each_member's_sign": {"agree": 1, "disagree": 1}, "on_each_pair's_order": {"agree": 1, "disagree": 0}}, "all methods": {"on_each_member's_sign": {"agree": 1, "disagree": 1}, "on_each_pair's_order": {"agree": 1, "disagree": 0}}, "rev-vdW-DF2 against r²SCAN+rVV10": {"on_each_member's_sign": {"agree": 1, "disagree": 1}, "on_each_pair's_order": {"agree": 1, "disagree": 0}, "mean_difference": 0.3, "mean_absolute_difference_as_percent_of_the_mean_size": 95.2, "mean_absolute_difference_in_changes_between_members_as_percent_of_their_mean_size": 38.1}, "RPBE against r²SCAN+rVV10": {"on_each_member's_sign": {"agree": 1, "disagree": 1}, "on_each_pair's_order": {"agree": 1, "disagree": 0}, "mean_difference": 1.45, "mean_absolute_difference_as_percent_of_the_mean_size": 458.7, "mean_absolute_difference_in_changes_between_members_as_percent_of_their_mean_size": 4.8}}}, {"quantity": "the adsorption energy, in eV", "methods_and_checks": ["Plane-wave PAW DFT on slabs in the DFT code, with no zero-point terms. A learned potential proposed the structures, r²SCAN+rVV10 converged them, and any other method is a single point on those. This sort of step missed our check against measurements. Against 10 barriers from the gas to the dissociation of H₂, CH₄ and NH₃ on elemental metals, derived from experiments, r²SCAN+rVV10 was off by 0.34 eV on average (55% of their mean size), and too low in 9. Of 24 differences over 0.3 eV between those cases, r²SCAN+rVV10 had the right sign in 24, and was off by 0.26 eV (35%) on average. Most of the references are for a rigid face, where ours relaxes. That of H₂ on Ru is on the way in from the gas, where ours is a later saddle. No precursor was checked. RPBE has no dispersion term, so can put a state that dispersion binds, as it does a large adsorbed molecule, far too high. The methods' agreement is therefore also counted without it."], "members": [{"member": "SiCl₄", "r²SCAN+rVV10": -0.48, "rev-vdW-DF2": -0.35, "RPBE": 0.35}, {"member": "SiH₂Cl₂", "r²SCAN+rVV10": -0.79, "rev-vdW-DF2": -0.36, "RPBE": 0.58}], "agreement": {"margin": 0.03, "all methods but RPBE": {"on_each_member's_sign": {"agree": 2, "disagree": 0}, "on_each_pair's_order": {"agree": 0, "disagree": 0, "too_close_to_tell": 1}}, "all methods": {"on_each_member's_sign": {"agree": 0, "disagree": 2}, "on_each_pair's_order": {"agree": 0, "disagree": 1}}, "rev-vdW-DF2 against r²SCAN+rVV10": {"on_each_member's_sign": {"agree": 2, "disagree": 0}, "on_each_pair's_order": {"agree": 0, "disagree": 0, "too_close_to_tell": 1}, "mean_difference": 0.28, "mean_absolute_difference_as_percent_of_the_mean_size": 44.1, "mean_absolute_difference_in_changes_between_members_as_percent_of_their_mean_size": 96.8}, "RPBE against r²SCAN+rVV10": {"on_each_member's_sign": {"agree": 0, "disagree": 2}, "on_each_pair's_order": {"agree": 0, "disagree": 1}, "mean_difference": 1.1, "mean_absolute_difference_as_percent_of_the_mean_size": 173.2, "mean_absolute_difference_in_changes_between_members_as_percent_of_their_mean_size": 174.2}}}, {"quantity": "the reaction energy, in eV", "methods_and_checks": ["Plane-wave PAW DFT on slabs in the DFT code, with no zero-point terms. A learned potential proposed the structures, r²SCAN+rVV10 converged them, and any other method is a single point on those. This sort of step missed our check against measurements. Against 10 barriers from the gas to the dissociation of H₂, CH₄ and NH₃ on elemental metals, derived from experiments, r²SCAN+rVV10 was off by 0.34 eV on average (55% of their mean size), and too low in 9. Of 24 differences over 0.3 eV between those cases, r²SCAN+rVV10 had the right sign in 24, and was off by 0.26 eV (35%) on average. Most of the references are for a rigid face, where ours relaxes. That of H₂ on Ru is on the way in from the gas, where ours is a later saddle. No precursor was checked. RPBE has no dispersion term, so can put a state that dispersion binds, as it does a large adsorbed molecule, far too high. The methods' agreement is therefore also counted without it."], "members": [{"member": "SiCl₄", "r²SCAN+rVV10": -1.48, "rev-vdW-DF2": -1.03, "RPBE": 0.32}, {"member": "SiH₂Cl₂", "r²SCAN+rVV10": -1.33, "rev-vdW-DF2": -0.8, "RPBE": 0.33}], "agreement": {"margin": 0.03, "all methods but RPBE": {"on_each_member's_sign": {"agree": 2, "disagree": 0}, "on_each_pair's_order": {"agree": 1, "disagree": 0}}, "all methods": {"on_each_member's_sign": {"agree": 0, "disagree": 2}, "on_each_pair's_order": {"agree": 0, "disagree": 0, "too_close_to_tell": 1}}, "rev-vdW-DF2 against r²SCAN+rVV10": {"on_each_member's_sign": {"agree": 2, "disagree": 0}, "on_each_pair's_order": {"agree": 1, "disagree": 0}, "mean_difference": 0.49, "mean_absolute_difference_as_percent_of_the_mean_size": 34.9, "mean_absolute_difference_in_changes_between_members_as_percent_of_their_mean_size": 53.3}, "RPBE against r²SCAN+rVV10": {"on_each_member's_sign": {"agree": 0, "disagree": 2}, "on_each_pair's_order": {"agree": 0, "disagree": 0, "too_close_to_tell": 1}, "mean_difference": 1.73, "mean_absolute_difference_as_percent_of_the_mean_size": 123.1, "mean_absolute_difference_in_changes_between_members_as_percent_of_their_mean_size": 93.3}}}]}